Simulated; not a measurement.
{"material": "amorphous La₀.₈Mg₀.₂O₁.₄ on 4H-SiC", "family": "amorphous insulators on GaN and silicon carbide", "design": {"channel": "4H-SiC", "host": "La", "guest": "Mg", "share": 0.2, "nitrogen": 0}, "what": "one cell of amorphous La₀.₈Mg₀.₂O₁.₄", "formula": "La32Mg8O56", "method": "Quenched from the melt with the learned potential PET-MAD, which also gave the vibrations, and relaxed with its cell in r²SCAN (our DFT code). The gap with vibrations is from one snapshot, so its difference from the gap at rest is noisy. A gap is at Γ. It passes over one filled level for every 20 anions, and up to as many empty ones that are spread over fewer than ten atoms. The optical permittivity is from r²SCAN in VASP.", "check_against_measurements": {"summary": "Barriers for holes were compared with 18 photoemission values from three groups, mostly of simple oxides on GaN. A change of insulator within one group's values was 0.63 eV off, against 1.03 eV for predicting no change, but among the metal oxides alone it was hardly better than predicting no change. Barriers for electrons failed the same check (1.6 eV off, no better than no change), and oxynitrides, the interface's own dipole and the other properties are unchecked.", "properties": {"barrier for holes": {"bar": "missed, with an error in a change of 0.63 eV, where 0.5 was allowed and predicting no change gives 1.03", "least_change_taken_as_resolved": "0.65 eV"}}, "failed": {"barrier for electrons": "an error in a change of 1.63 eV, against a bar of 0.50 and 1.60 for predicting no change"}}, "known_limit": "Against 12 measured cases on GaN and SiC, ten of this method's conduction edges were within about 0.8 eV, as often high as low. MgO's was about 3 eV too low, and that of an oxide of Al and Ti 1.5 eV too high. So a change in the barrier for electrons between insulators was no better than predicting none.", "caveats": ["By our own rule, a cell is partly crystallised if its cations' strongest Bragg peak is over half a perfect crystal's. Glassy ones have 0.15 to 0.4 of it, and some lie between.", "The hybrid's gaps of these glasses can miss those of real films by about 2 eV either way. Silica's is 9.9 eV against a measured 8.9 (Afanas'ev and Stesmans, 2000), and MgO's barriers on GaN are 2.3 eV for holes and 0.1 for electrons, against a measured 1.2 and 2.8 (Supardan and colleagues, 2019)."], "quench_ps": 13.8, "partly_crystallised": false, "density_g_cm3": 5.425, "optical_permittivity_zz": 3.814, "gap_ev": {"r2scan": 3.465, "hse06": 4.447, "dielectric_dependent_pbe0": 5.286, "dielectric_dependent_pbe0_with_vibrations": 5.199}, "cations": {"La": {"anions_around": 5.906, "median_bond_angstrom": 2.441}, "Mg": {"anions_around": 4.0, "median_bond_angstrom": 1.974}}, "largest_force_left_ev_angstrom": 0.013, "structure_from_learned_potential": {"lattice_angstrom": [[11.817, 0.0, 0.0], [0.0, 11.817, 0.0], [0.0, 0.0, 11.817]], "sites_fractional": [["O", 0.564, 0.4018, 0.8042], ["O", 0.2351, 0.9809, 0.1741], ["La", 0.8518, 0.5166, 0.6606], ["La", 0.0801, 0.6223, 0.1305], ["O", 0.2957, 0.5553, 0.7302], ["Mg", 0.4451, 0.4524, 0.3854], ["Mg", 0.9016, 0.6598, 0.9215], ["O", 0.4043, 0.2153, 0.8282], ["La", 0.9027, 0.104, 0.8932], ["La", 0.1288, 0.9016, 0.0119], ["O", 0.2269, 0.7676, 0.3551], ["La", 0.4733, 0.6212, 0.6083], ["O", 0.5508, 0.7231, 0.4633], ["La", 0.5876, 0.8729, 0.3227], ["Mg", 0.9413, 0.2641, 0.5885], ["O", 0.4549, 0.6375, 0.9294], ["La", 0.8642, 0.0181, 0.5137], ["O", 0.8856, 0.9571, 0.7199], ["O", 0.5517, 0.5176, 0.2746], ["O", 0.2664, 0.2931, 0.63], ["La", 0.2858, 0.8582, 0.5135], ["O", 0.4117, 0.4311, 0.0697], ["Mg", 0.7415, 0.6095, 0.1425], ["La", 0.4618, 0.3139, 0.6583], ["La", 0.1184, 0.658, 0.7797], ["O", 0.2517, 0.7463, 0.073], ["La", 0.6899, 0.289, 0.4754], ["O", 0.7181, 0.199, 0.9176], ["O", 0.2599, 0.5416, 0.2103], ["O", 0.5138, 0.9596, 0.8273], ["Mg", 0.2368, 0.6056, 0.3571], ["O", 0.9167, 0.6873, 0.7603], ["La", 0.7673, 0.7993, 0.6762], ["La", 0.7732, 0.1186, 0.2253], ["La", 0.3973, 0.1199, 0.2763], ["Mg", 0.058, 0.4074, 0.8683], ["O", 0.4257, 0.9798, 0.4303], ["La", 0.9551, 0.4053, 0.3327], ["O", 0.0744, 0.9643, 0.4669], ["O", 0.6765, 0.969, 0.152], ["La", 0.0823, 0.9419, 0.6973], ["La", 0.6923, 0.6052, 0.4057], ["La", 0.8407, 0.8468, 0.1328], ["La", 0.0651, 0.0181, 0.2646], ["O", 0.3367, 0.5443, 0.4695], ["O", 0.0251, 0.5469, 0.9518], ["O", 0.0962, 0.0431, 0.8728], ["O", 0.8921, 0.5626, 0.191], ["O", 0.8632, 0.1957, 0.4446], ["O", 0.9918, 0.7731, 0.9988], ["O", 0.8598, 0.9698, 0.3264], ["O", 0.8096, 0.4553, 0.4632], ["O", 0.124, 0.7549, 0.6013], ["O", 0.7127, 0.7302, 0.2531], ["La", 0.374, 0.4433, 0.8845], ["La", 0.1757, 0.162, 0.505], ["O", 0.1996, 0.83, 0.8336], ["O", 0.8057, 0.4677, 0.8526], ["La", 0.5118, 0.9958, 0.6222], ["O", 0.8006, 0.3137, 0.6606], ["O", 0.9388, 0.0296, 0.0865], ["O", 0.8402, 0.7134, 0.5178], ["O", 0.0259, 0.8177, 0.2286], ["Mg", 0.2877, 0.8324, 0.2147], ["Mg", 0.7226, 0.3255, 0.8077], ["O", 0.0346, 0.1414, 0.6475], ["O", 0.2612, 0.0283, 0.6388], ["O", 0.4127, 0.803, 0.6638], ["O", 0.0818, 0.5645, 0.4011], ["O", 0.9695, 0.276, 0.9111], ["O", 0.4486, 0.8048, 0.2163], ["O", 0.6092, 0.1863, 0.3141], ["O", 0.5492, 0.4384, 0.5172], ["O", 0.396, 0.32, 0.301], ["O", 0.0606, 0.3292, 0.4916], ["La", 0.425, 0.6256, 0.135], ["La", 0.2116, 0.1874, 0.8021], ["O", 0.5715, 0.1784, 0.5984], ["O", 0.6835, 0.9392, 0.5517], ["O", 0.2075, 0.3511, 0.9174], ["La", 0.8745, 0.399, 0.0468], ["O", 0.0607, 0.4006, 0.1628], ["La", 0.5382, 0.1177, 0.9414], ["La", 0.0134, 0.7513, 0.422], ["La", 0.5712, 0.3477, 0.1699], ["La", 0.3909, 0.8103, 0.8583], ["O", 0.0429, 0.4708, 0.713], ["O", 0.1971, 0.1737, 0.3065], ["O", 0.6629, 0.6305, 0.695], ["O", 0.6792, 0.4786, 0.0645], ["La", 0.6441, 0.5747, 0.8913], ["O", 0.4563, 0.1821, 0.1021], ["O", 0.8053, 0.3135, 0.2081], ["La", 0.1782, 0.4655, 0.5698], ["La", 0.2455, 0.3463, 0.1608], ["O", 0.7613, 0.6983, 0.0001]]}, "structure_after_r2scan": {"lattice_angstrom": [[11.564, -0.166, -0.292], [-0.166, 12.251, 0.107], [-0.292, 0.107, 11.971]], "sites_fractional": [["O", 0.563, 0.4073, 0.8066], ["O", 0.2495, 0.9776, 0.1801], ["La", 0.8469, 0.517, 0.6588], ["La", 0.0743, 0.6442, 0.1391], ["O", 0.3015, 0.5697, 0.725], ["Mg", 0.435, 0.4353, 0.3859], ["Mg", 0.9093, 0.6711, 0.9208], ["O", 0.3868, 0.221, 0.8522], ["La", 0.8973, 0.1101, 0.9299], ["La", 0.1437, 0.9078, 0.0068], ["O", 0.2262, 0.7612, 0.3525], ["La", 0.4781, 0.6075, 0.5976], ["O", 0.5783, 0.7054, 0.4667], ["La", 0.5969, 0.8592, 0.3494], ["Mg", 0.9399, 0.2606, 0.595], ["O", 0.4581, 0.6413, 0.9333], ["La", 0.8545, 0.0155, 0.4893], ["O", 0.8932, 0.9349, 0.6686], ["O", 0.539, 0.5112, 0.2807], ["O", 0.2603, 0.3029, 0.647], ["La", 0.2823, 0.8606, 0.5093], ["O", 0.4058, 0.4391, 0.0669], ["Mg", 0.7537, 0.6189, 0.1342], ["La", 0.4593, 0.2959, 0.6816], ["La", 0.1202, 0.67, 0.7696], ["O", 0.2476, 0.7491, 0.0879], ["La", 0.6807, 0.2822, 0.4885], ["O", 0.7234, 0.2183, 0.918], ["O", 0.2492, 0.5428, 0.21], ["O", 0.5169, 0.9592, 0.8158], ["Mg", 0.2338, 0.6027, 0.3576], ["O", 0.9177, 0.6881, 0.76], ["La", 0.763, 0.7872, 0.6522], ["La", 0.7238, 0.1246, 0.212], ["La", 0.4021, 0.115, 0.2796], ["Mg", 0.0391, 0.4272, 0.8768], ["O", 0.4289, 0.9626, 0.4169], ["La", 0.9487, 0.403, 0.3408], ["O", 0.0587, 0.9652, 0.4625], ["O", 0.7289, 0.017, 0.042], ["La", 0.0867, 0.9561, 0.6964], ["La", 0.7023, 0.5949, 0.3802], ["La", 0.8355, 0.8621, 0.1204], ["La", 0.0785, 0.0105, 0.265], ["O", 0.3343, 0.5322, 0.4652], ["O", 0.02, 0.5554, 0.9717], ["O", 0.0912, 0.048, 0.8729], ["O", 0.8888, 0.5529, 0.2062], ["O", 0.8587, 0.1968, 0.4574], ["O", 0.9966, 0.7852, 0.0031], ["O", 0.7922, 0.9654, 0.3021], ["O", 0.7997, 0.4482, 0.4612], ["O", 0.1251, 0.7619, 0.6001], ["O", 0.7152, 0.7308, 0.239], ["La", 0.3715, 0.4542, 0.8805], ["La", 0.1768, 0.1708, 0.513], ["O", 0.2092, 0.8382, 0.8318], ["O", 0.8141, 0.4684, 0.8579], ["La", 0.5124, 0.9978, 0.6157], ["O", 0.8053, 0.3217, 0.6646], ["O", 0.9779, 0.0218, 0.091], ["O", 0.8407, 0.6918, 0.5128], ["O", 0.0053, 0.8165, 0.2399], ["Mg", 0.3012, 0.8329, 0.2235], ["Mg", 0.7287, 0.3337, 0.8073], ["O", 0.0454, 0.1487, 0.6567], ["O", 0.2773, 0.0266, 0.6138], ["O", 0.4262, 0.7958, 0.6456], ["O", 0.078, 0.5643, 0.4088], ["O", 0.979, 0.2777, 0.9206], ["O", 0.4608, 0.7966, 0.2204], ["O", 0.5985, 0.1571, 0.3512], ["O", 0.5303, 0.4105, 0.5267], ["O", 0.393, 0.3135, 0.2822], ["O", 0.0581, 0.3325, 0.4991], ["La", 0.4216, 0.6317, 0.1344], ["La", 0.1838, 0.2141, 0.8215], ["O", 0.581, 0.1718, 0.627], ["O", 0.6744, 0.9289, 0.5361], ["O", 0.1988, 0.3774, 0.9262], ["La", 0.8694, 0.399, 0.0569], ["O", 0.042, 0.375, 0.1748], ["La", 0.5617, 0.1088, 0.9397], ["La", 0.0101, 0.7444, 0.4246], ["La", 0.5635, 0.3608, 0.1656], ["La", 0.4051, 0.8041, 0.8342], ["O", 0.0437, 0.4852, 0.7202], ["O", 0.204, 0.1538, 0.3249], ["O", 0.6636, 0.6207, 0.6979], ["O", 0.6776, 0.4893, 0.0682], ["La", 0.649, 0.5742, 0.8904], ["O", 0.5263, 0.1576, 0.1217], ["O", 0.7802, 0.3079, 0.2065], ["La", 0.1768, 0.4682, 0.5774], ["La", 0.2321, 0.3633, 0.1496], ["O", 0.7683, 0.7014, 0.995]]}, "run_times": ["r²SCAN and HSE06 on the channel's crystal in our DFT code (8 atoms): 8 s on 16 vCPUs (Intel Xeon).", "melt, quench and vibrations of the glass with PET-MAD, 6 runs (96 atoms): 672 to 782 s each on 4 vCPUs (Intel Xeon).", "r²SCAN relaxation of the glass in our DFT code, 6 runs (96 atoms): 94 to 1,003 s each on 16 vCPUs (AMD EPYC).", "levels of the glass in our DFT code, once with HSE06 and twice with dielectric-dependent PBE0, 6 runs (96 atoms): 298 to 543 s each on 16 vCPUs (AMD EPYC, Intel Xeon).", "melt and quench of the insulator on the channel with PET-MAD, 10 runs (264 atoms): 1,046 to 1,795 s each on 16 vCPUs (AMD EPYC).", "r²SCAN relaxation of the stack in our DFT code, 10 runs (360 atoms): 270 to 713 s each on 16 vCPUs (AMD EPYC, Intel Xeon)."]}